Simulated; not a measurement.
{"formula": "CrTi4Te8", "space_group": "C2/m", "property": "magnetic moments under pressure", "method": {"name": "r²SCAN+rVV10, from cells of slightly less and more volume with the shape and atoms relaxed, at 0 K", "program": "dft", "known_error": "In our tests of r²SCAN on three strongly magnetic metals, the net moment's fall with pressure was within 12% of the measured one in two of them, but three times too small in YFe₂, and in 29 crystals whose d ln m/d ln V was 1 or more, another meta-GGA found no magnetic order in half, and typically differed by a factor of two in the rest."}, "notes": ["The values leave out spin–orbit coupling.", "The remaining notes are on the crystal's structure and ground state.", "r²SCAN+rVV10 can give a metal moments that are too large, or that the real one lacks, and can choose the wrong order."], "caution": "Some of these results are doubtful; see the notes after them.", "structure": {"cell": {"a": 12.963, "b": 7.796, "c": 9.203, "beta": 133.52}, "sites": [["Cr", "2a", 0, 0, 0], ["Ti", "4h", 0, 0.2816, 0.5], ["Ti", "4i", 0.2589, 0, 0.0111], ["Te", "4i", 0.0318, 0, 0.3338], ["Te", "4i", 0.449, 0, 0.6748], ["Te", "8j", 0.2077, 0.25, 0.1735]], "relaxed_in": "r²SCAN+rVV10", "starting_structure": "a calculated one from the Materials Project"}, "values": {"log_moment_slope_with_log_volume": 0.49, "hydrostatic_bulk_modulus_GPa": 44.2}, "ground_state": {"method": "r²SCAN+rVV10", "program": "dft", "energy_above_hull_meV_per_atom": 4, "magnetic_order": "ferromagnetic", "kind_of_order_is_decided_in_this_method": false}, "notes_on_the_results": {"notes": ["With 2% less and more volume (steps of 0.02 in ln V), and the shape and atoms relaxed, in the same magnetic order, the pressure changes by +0.92 and −0.84 GPa, which is a bulk modulus of 44.2 GPa. Each 1% of volume changes a by 0.47%, b by 0.26% and c by 0.34%, and the angles too.", "The integral of the spin density's size, which is 0.60 μB per atom, changes by −1.17% when squeezed and by +0.78% when stretched, so d ln m/d ln V is 0.49. The net moment changes by −0.025 and +0.005 μB per formula unit.", "Its elastic constants didn't settle whether the structure is mechanically stable, and these results are for it with its symmetry kept.", "The remaining notes are on the crystal's structure and ground state.", "The magnetic order is undecided, since the lowest states are too close to rank with confidence."]}, "run_times": {"this_property": ["r²SCAN+rVV10 relaxation in a fixed cell, 7 runs (13 atoms, 256 k-points, spin-polarised): from 43 s (1 step) to 2.4 min (5 steps) on 16 vCPUs (Intel Xeon), summing to 11 min."]}}